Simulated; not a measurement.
{"material": "amorphous Y₀.₇B₀.₃O₁.₅ on 4H-SiC", "family": "amorphous insulators on GaN and silicon carbide", "design": {"channel": "4H-SiC", "host": "Y", "guest": "B", "share": 0.3, "nitrogen": 0}, "what": "one periodic stack of amorphous Y₀.₇B₀.₃O₁.₅ and 4H-SiC(0001), with two interfaces", "formula": "Y28B12C120H24O72Si120", "method": "Quenched from the melt with the learned potential PET-MAD, and partly relaxed in r²SCAN with the channel's inner planes held. The barriers use this stack's line-up, HSE06 edges for the channel, and dielectric-dependent PBE0 edges for the vibrating glass. The channel is two mirrored halves, whose backs are capped with hydrogen and face each other across a gap.", "check_against_measurements": {"summary": "Barriers for holes were compared with 18 photoemission values from three groups, mostly of simple oxides on GaN. A change of insulator within one group's values was 0.63 eV off, against 1.03 eV for predicting no change, but among the metal oxides alone it was hardly better than predicting no change. Barriers for electrons failed the same check (1.6 eV off, no better than no change), and oxynitrides, the interface's own dipole and the other properties are unchecked.", "properties": {"barrier for holes": {"bar": "missed, with an error in a change of 0.63 eV, where 0.5 was allowed and predicting no change gives 1.03", "least_change_taken_as_resolved": "0.65 eV"}}, "failed": {"barrier for electrons": "an error in a change of 1.63 eV, against a bar of 0.50 and 1.60 for predicting no change"}}, "known_limit": "Against 12 measured cases on GaN and SiC, ten of this method's conduction edges were within about 0.8 eV, as often high as low. MgO's was about 3 eV too low, and that of an oxide of Al and Ti 1.5 eV too high. So a change in the barrier for electrons between insulators was no better than predicting none.", "caveats": ["By our own rule, a cell is partly crystallised if its cations' strongest Bragg peak is over half a perfect crystal's. Glassy ones have 0.15 to 0.4 of it, and some lie between.", "The hybrid's gaps of these glasses can miss those of real films by about 2 eV either way. Silica's is 9.9 eV against a measured 8.9 (Afanas'ev and Stesmans, 2000), and MgO's barriers on GaN are 2.3 eV for holes and 0.1 for electrons, against a measured 1.2 and 2.8 (Supardan and colleagues, 2019)."], "quench_ps": 13.8, "partly_crystallised": false, "strongest_bragg_peak_of_the_cations": 0.25, "barriers_ev": {"electrons": 0.545, "holes": 2.809}, "r2scan_gap_at_one_k_point_ev": 2.965, "largest_force_left_ev_angstrom": 0.065, "structure_from_learned_potential": {"lattice_angstrom": [[9.228, 5.328, 0.0], [-9.228, 5.328, 0.0], [0.0, 0.0, 44.604]], "sites_fractional": [["Si", 0.9981, 0.5004, 0.6157], ["Si", 0.1699, 0.8408, 0.6137], ["Si", 0.0019, 0.0055, 0.6161], ["Si", 0.1674, 0.338, 0.6142], ["Si", 0.3367, 0.6745, 0.6154], ["Si", 0.3384, 0.1745, 0.612], ["Si", 0.5019, 0.4992, 0.6138], ["Si", 0.67, 0.8395, 0.6162], ["Si", 0.4999, 0.0067, 0.6156], ["Si", 0.6651, 0.3384, 0.611], ["Si", 0.8396, 0.6707, 0.6156], ["Si", 0.8372, 0.173, 0.6167], ["C", 0.1667, 0.6693, 0.6013], ["C", 0.3359, 0.0057, 0.5996], ["C", 0.1678, 0.1702, 0.6007], ["C", 0.3365, 0.5053, 0.6011], ["C", 0.5035, 0.8401, 0.6013], ["C", 0.5007, 0.3378, 0.5973], ["C", 0.6694, 0.67, 0.6021], ["C", 0.8357, 0.0053, 0.6015], ["C", 0.6692, 0.1705, 0.6011], ["C", 0.8353, 0.5039, 0.6], ["C", 0.0017, 0.839, 0.6006], ["C", 0.0008, 0.3368, 0.6005], ["Si", 0.1664, 0.6666, 0.5585], ["Si", 0.3339, 0.0007, 0.5577], ["Si", 0.1662, 0.1667, 0.5581], ["Si", 0.3339, 0.5011, 0.5583], ["Si", 0.5007, 0.8346, 0.5586], ["Si", 0.4999, 0.3342, 0.5564], ["Si", 0.6672, 0.6674, 0.5587], ["Si", 0.8336, 0.001, 0.5588], ["Si", 0.6673, 0.1666, 0.5583], ["Si", 0.8343, 0.5011, 0.5578], ["Si", 0.9999, 0.8345, 0.5583], ["Si", 0.9997, 0.3337, 0.5583], ["C", 0.1667, 0.5, 0.5439], ["C", 0.3333, 0.8333, 0.5439], ["C", 0.1667, 1.0, 0.5439], ["C", 0.3333, 0.3333, 0.5439], ["C", 0.5, 0.6667, 0.5439], ["C", 0.5, 0.1667, 0.5439], ["C", 0.6667, 0.5, 0.5439], ["C", 0.8333, 0.8333, 0.5439], ["C", 0.6667, 1.0, 0.5439], ["C", 0.8333, 0.3333, 0.5439], ["C", 0.0, 0.6667, 0.5439], ["C", 0.0, 0.1667, 0.5439], ["Si", 0.1667, 0.5, 0.5015], ["Si", 0.3333, 0.8333, 0.5015], ["Si", 0.1667, 1.0, 0.5015], ["Si", 0.3333, 0.3333, 0.5015], ["Si", 0.5, 0.6667, 0.5015], ["Si", 0.5, 0.1667, 0.5015], ["Si", 0.6667, 0.5, 0.5015], ["Si", 0.8333, 0.8333, 0.5015], ["Si", 0.6667, 1.0, 0.5015], ["Si", 0.8333, 0.3333, 0.5015], ["Si", 0.0, 0.6667, 0.5015], ["Si", 0.0, 0.1667, 0.5015], ["C", 0.1667, 0.6667, 0.4873], ["C", 0.3333, 0.0, 0.4873], ["C", 0.1667, 0.1667, 0.4873], ["C", 0.3333, 0.5, 0.4873], ["C", 0.5, 0.8333, 0.4873], ["C", 0.5, 0.3333, 0.4873], ["C", 0.6667, 0.6667, 0.4873], ["C", 0.8333, 0.0, 0.4873], ["C", 0.6667, 0.1667, 0.4873], ["C", 0.8333, 0.5, 0.4873], ["C", 0.0, 0.8333, 0.4873], ["C", 0.0, 0.3333, 0.4873], ["Si", 0.1667, 0.6667, 0.445], ["Si", 0.3333, 0.0, 0.445], ["Si", 0.1667, 0.1667, 0.445], ["Si", 0.3333, 0.5, 0.445], ["Si", 0.5, 0.8333, 0.445], ["Si", 0.5, 0.3333, 0.445], ["Si", 0.6667, 0.6667, 0.445], ["Si", 0.8333, 0.0, 0.445], ["Si", 0.6667, 0.1667, 0.445], ["Si", 0.8333, 0.5, 0.445], ["Si", 0.0, 0.8333, 0.445], ["Si", 0.0, 0.3333, 0.445], ["C", 1.0, 0.5, 0.431], ["C", 0.1667, 0.8333, 0.431], ["C", 0.0, 0.0, 0.431], ["C", 0.1667, 0.3333, 0.431], ["C", 0.3333, 0.6667, 0.431], ["C", 0.3333, 0.1667, 0.431], ["C", 0.5, 0.5, 0.431], ["C", 0.6667, 0.8333, 0.431], ["C", 0.5, 1.0, 0.431], ["C", 0.6667, 0.3333, 0.431], ["C", 0.8333, 0.6667, 0.431], ["C", 0.8333, 0.1667, 0.431], ["Si", 1.0, 0.5, 0.3886], ["Si", 0.1667, 0.8333, 0.3886], ["Si", 0.0, 0.0, 0.3886], ["Si", 0.1667, 0.3333, 0.3886], ["Si", 0.3333, 0.6667, 0.3886], ["Si", 0.3333, 0.1667, 0.3886], ["Si", 0.5, 0.5, 0.3886], ["Si", 0.6667, 0.8333, 0.3886], ["Si", 0.5, 1.0, 0.3886], ["Si", 0.6667, 0.3333, 0.3886], ["Si", 0.8333, 0.6667, 0.3886], ["Si", 0.8333, 0.1667, 0.3886], ["C", 0.1667, 0.6667, 0.3745], ["C", 0.3333, 0.0, 0.3745], ["C", 0.1667, 0.1667, 0.3745], ["C", 0.3333, 0.5, 0.3745], ["C", 0.5, 0.8333, 0.3745], ["C", 0.5, 0.3333, 0.3745], ["C", 0.6667, 0.6667, 0.3745], ["C", 0.8333, 0.0, 0.3745], ["C", 0.6667, 0.1667, 0.3745], ["C", 0.8333, 0.5, 0.3745], ["C", 0.0, 0.8333, 0.3745], ["C", 0.0, 0.3333, 0.3745], ["H", 0.1667, 0.6667, 0.3505], ["H", 0.3333, 0.0, 0.3505], ["H", 0.1667, 0.1667, 0.3505], ["H", 0.3333, 0.5, 0.3505], ["H", 0.5, 0.8333, 0.3505], ["H", 0.5, 0.3333, 0.3505], ["H", 0.6667, 0.6667, 0.3505], ["H", 0.8333, 0.0, 0.3505], ["H", 0.6667, 0.1667, 0.3505], ["H", 0.8333, 0.5, 0.3505], ["H", 0.0, 0.8333, 0.3505], ["H", 0.0, 0.3333, 0.3505], ["Si", 0.0002, 0.4967, 0.0026], ["Si", 0.1657, 0.8324, 0.9993], ["Si", 0.9991, 0.9988, 0.9984], ["Si", 0.1665, 0.3378, 0.0025], ["Si", 0.3318, 0.6673, 0.0003], ["Si", 0.3395, 0.1662, 0.9989], ["Si", 0.5014, 0.5003, 0.9988], ["Si", 0.6627, 0.8282, 0.9984], ["Si", 0.5058, 0.9999, 0.0], ["Si", 0.6667, 0.3315, 0.9998], ["Si", 0.8302, 0.6642, 0.9998], ["Si", 0.8338, 0.1609, 0.0004], ["C", 0.1648, 0.6662, 0.0145], ["C", 0.3346, 0.9987, 0.0134], ["C", 0.1695, 0.1679, 0.0123], ["C", 0.3354, 0.5012, 0.0143], ["C", 0.5, 0.8316, 0.0142], ["C", 0.501, 0.3335, 0.0135], ["C", 0.6649, 0.6647, 0.014], ["C", 0.8317, 0.9945, 0.0137], ["C", 0.6699, 0.1673, 0.0144], ["C", 0.8334, 0.4983, 0.014], ["C", 0.9996, 0.833, 0.0133], ["C", 0.9983, 0.3301, 0.0157], ["Si", 0.1666, 0.6672, 0.0567], ["Si", 0.3335, 0.9998, 0.056], ["Si", 0.1672, 0.1665, 0.0559], ["Si", 0.3344, 0.5007, 0.0566], ["Si", 0.5003, 0.8331, 0.0563], ["Si", 0.5001, 0.3334, 0.0561], ["Si", 0.6662, 0.6666, 0.0561], ["Si", 0.8326, 0.9983, 0.056], ["Si", 0.6672, 0.1668, 0.0564], ["Si", 0.833, 0.4996, 0.0565], ["Si", 0.9998, 0.8334, 0.0559], ["Si", 0.9993, 0.3324, 0.0574], ["C", 0.1667, 0.5, 0.0704], ["C", 0.3333, 0.8333, 0.0704], ["C", 0.1667, 1.0, 0.0704], ["C", 0.3333, 0.3333, 0.0704], ["C", 0.5, 0.6667, 0.0704], ["C", 0.5, 0.1667, 0.0704], ["C", 0.6667, 0.5, 0.0704], ["C", 0.8333, 0.8333, 0.0704], ["C", 0.6667, 1.0, 0.0704], ["C", 0.8333, 0.3333, 0.0704], ["C", 0.0, 0.6667, 0.0704], ["C", 0.0, 0.1667, 0.0704], ["Si", 0.1667, 0.5, 0.1129], ["Si", 0.3333, 0.8333, 0.1129], ["Si", 0.1667, 1.0, 0.1129], ["Si", 0.3333, 0.3333, 0.1129], ["Si", 0.5, 0.6667, 0.1129], ["Si", 0.5, 0.1667, 0.1129], ["Si", 0.6667, 0.5, 0.1129], ["Si", 0.8333, 0.8333, 0.1129], ["Si", 0.6667, 1.0, 0.1129], ["Si", 0.8333, 0.3333, 0.1129], ["Si", 0.0, 0.6667, 0.1129], ["Si", 0.0, 0.1667, 0.1129], ["C", 0.1667, 0.6667, 0.127], ["C", 0.3333, 0.0, 0.127], ["C", 0.1667, 0.1667, 0.127], ["C", 0.3333, 0.5, 0.127], ["C", 0.5, 0.8333, 0.127], ["C", 0.5, 0.3333, 0.127], ["C", 0.6667, 0.6667, 0.127], ["C", 0.8333, 0.0, 0.127], ["C", 0.6667, 0.1667, 0.127], ["C", 0.8333, 0.5, 0.127], ["C", 0.0, 0.8333, 0.127], ["C", 0.0, 0.3333, 0.127], ["Si", 0.1667, 0.6667, 0.1694], ["Si", 0.3333, 0.0, 0.1694], ["Si", 0.1667, 0.1667, 0.1694], ["Si", 0.3333, 0.5, 0.1694], ["Si", 0.5, 0.8333, 0.1694], ["Si", 0.5, 0.3333, 0.1694], ["Si", 0.6667, 0.6667, 0.1694], ["Si", 0.8333, 0.0, 0.1694], ["Si", 0.6667, 0.1667, 0.1694], ["Si", 0.8333, 0.5, 0.1694], ["Si", 0.0, 0.8333, 0.1694], ["Si", 0.0, 0.3333, 0.1694], ["C", 1.0, 0.5, 0.1833], ["C", 0.1667, 0.8333, 0.1833], ["C", 0.0, 0.0, 0.1833], ["C", 0.1667, 0.3333, 0.1833], ["C", 0.3333, 0.6667, 0.1833], ["C", 0.3333, 0.1667, 0.1833], ["C", 0.5, 0.5, 0.1833], ["C", 0.6667, 0.8333, 0.1833], ["C", 0.5, 1.0, 0.1833], ["C", 0.6667, 0.3333, 0.1833], ["C", 0.8333, 0.6667, 0.1833], ["C", 0.8333, 0.1667, 0.1833], ["Si", 1.0, 0.5, 0.2258], ["Si", 0.1667, 0.8333, 0.2258], ["Si", 0.0, 0.0, 0.2258], ["Si", 0.1667, 0.3333, 0.2258], ["Si", 0.3333, 0.6667, 0.2258], ["Si", 0.3333, 0.1667, 0.2258], ["Si", 0.5, 0.5, 0.2258], ["Si", 0.6667, 0.8333, 0.2258], ["Si", 0.5, 1.0, 0.2258], ["Si", 0.6667, 0.3333, 0.2258], ["Si", 0.8333, 0.6667, 0.2258], ["Si", 0.8333, 0.1667, 0.2258], ["C", 0.1667, 0.6667, 0.2399], ["C", 0.3333, 0.0, 0.2399], ["C", 0.1667, 0.1667, 0.2399], ["C", 0.3333, 0.5, 0.2399], ["C", 0.5, 0.8333, 0.2399], ["C", 0.5, 0.3333, 0.2399], ["C", 0.6667, 0.6667, 0.2399], ["C", 0.8333, 0.0, 0.2399], ["C", 0.6667, 0.1667, 0.2399], ["C", 0.8333, 0.5, 0.2399], ["C", 0.0, 0.8333, 0.2399], ["C", 0.0, 0.3333, 0.2399], ["H", 0.1667, 0.6667, 0.2639], ["H", 0.3333, 0.0, 0.2639], ["H", 0.1667, 0.1667, 0.2639], ["H", 0.3333, 0.5, 0.2639], ["H", 0.5, 0.8333, 0.2639], ["H", 0.5, 0.3333, 0.2639], ["H", 0.6667, 0.6667, 0.2639], ["H", 0.8333, 0.0, 0.2639], ["H", 0.6667, 0.1667, 0.2639], ["H", 0.8333, 0.5, 0.2639], ["H", 0.0, 0.8333, 0.2639], ["H", 0.0, 0.3333, 0.2639], ["O", 0.9193, 0.7405, 0.839], ["Y", 0.57, 0.4019, 0.9254], ["Y", 0.8158, 0.9453, 0.9264], ["O", 0.5198, 0.6768, 0.704], ["Y", 0.4469, 0.6463, 0.93], ["O", 0.2615, 0.0609, 0.8974], ["O", 0.5012, 0.5017, 0.9618], ["Y", 0.6937, 0.5521, 0.7988], ["O", 0.6789, 0.8463, 0.6531], ["O", 0.9408, 0.9938, 0.7942], ["O", 0.3935, 0.096, 0.7345], ["O", 0.0659, 0.5268, 0.7544], ["B", 0.2825, 0.0343, 0.7542], ["Y", 0.7693, 0.3159, 0.6835], ["Y", 0.4228, 0.1271, 0.8605], ["O", 0.3443, 0.7927, 0.9074], ["O", 0.5561, 0.8888, 0.7461], ["Y", 0.883, 0.5274, 0.864], ["O", 0.7461, 0.9094, 0.8316], ["O", 0.1662, 0.3396, 0.6506], ["O", 0.9556, 0.3204, 0.7194], ["O", 0.844, 0.158, 0.964], ["Y", 0.9894, 0.8881, 0.7513], ["Y", 0.8013, 0.2843, 0.9331], ["O", 0.3833, 0.2981, 0.8372], ["O", 0.1024, 0.6714, 0.8874], ["O", 0.8543, 0.2207, 0.7908], ["B", 0.991, 0.7347, 0.814], ["O", 0.6388, 0.3426, 0.6474], ["O", 0.2128, 0.8943, 0.7634], ["O", 0.0696, 0.8781, 0.705], ["B", 0.238, 0.8702, 0.8303], ["O", 0.1691, 0.5495, 0.7081], ["O", 0.5443, 0.5577, 0.8399], ["O", 0.7895, 0.7053, 0.7286], ["Y", 0.0287, 0.1907, 0.6864], ["O", 0.5732, 0.3883, 0.8719], ["O", 0.6126, 0.7809, 0.8966], ["O", 0.5651, 0.1557, 0.9053], ["O", 0.6643, 0.474, 0.7495], ["B", 0.3293, 0.499, 0.7846], ["O", 0.1255, 0.7381, 0.8186], ["O", 0.2874, 0.6052, 0.8735], ["O", 0.6678, 0.1147, 0.7063], ["O", 0.0075, 0.4792, 0.9647], ["O", 0.367, 0.6386, 0.7778], ["Y", 0.3597, 0.975, 0.9336], ["B", 0.6482, 0.1155, 0.8875], ["O", 0.3188, 0.6598, 0.9644], ["Y", 0.8425, 0.8234, 0.6828], ["O", 0.6643, 0.3312, 0.963], ["B", 0.8072, 0.8929, 0.8054], ["Y", 0.4195, 0.3151, 0.7347], ["O", 0.917, 0.8223, 0.9056], ["O", 0.5139, 0.3105, 0.6915], ["O", 0.3687, 0.2004, 0.6487], ["Y", 0.047, 0.9673, 0.8711], ["Y", 0.1907, 0.1933, 0.9347], ["O", 0.364, 0.8898, 0.8408], ["Y", 0.5754, 0.6993, 0.7496], ["B", 0.7699, 0.5645, 0.729], ["O", 0.9736, 0.3816, 0.8519], ["Y", 0.3355, 0.509, 0.6803], ["O", 0.2455, 0.3093, 0.7088], ["B", 0.0843, 0.4197, 0.9502], ["B", 0.4988, 0.4201, 0.8507], ["O", 0.0036, 0.0085, 0.9618], ["Y", 0.3137, 0.0266, 0.6844], ["Y", 0.9962, 0.4483, 0.7994], ["O", 0.4298, 0.4583, 0.7751], ["O", 0.1544, 0.3561, 0.9648], ["Y", 0.1834, 0.1881, 0.8072], ["O", 0.6519, 0.817, 0.9617], ["O", 0.846, 0.1868, 0.6535], ["O", 0.7219, 0.7719, 0.7884], ["O", 0.5207, 0.0072, 0.9641], ["O", 0.8579, 0.6778, 0.652], ["O", 0.0008, 0.0137, 0.6533], ["Y", 0.538, 0.8901, 0.6862], ["O", 0.2113, 0.9888, 0.8324], ["O", 0.4909, 0.0136, 0.6521], ["Y", 0.2971, 0.7573, 0.7467], ["O", 0.35, 0.1648, 0.9614], ["O", 0.2022, 0.4051, 0.7989], ["O", 0.3178, 0.8376, 0.7018], ["O", 0.0572, 0.3989, 0.9207], ["Y", 0.7709, 0.0983, 0.7454], ["Y", 0.5209, 0.7557, 0.8545], ["O", 0.7611, 0.1087, 0.8997], ["O", 0.2221, 0.1189, 0.763], ["O", 0.1782, 0.856, 0.65], ["O", 0.8493, 0.5298, 0.7104], ["O", 0.0262, 0.123, 0.9023], ["O", 0.8223, 0.6529, 0.9638], ["O", 0.9339, 0.7069, 0.786], ["O", 0.0559, 0.1661, 0.8457], ["O", 0.3448, 0.6818, 0.6519], ["O", 0.3474, 0.4006, 0.9101], ["B", 0.2407, 0.6914, 0.8886], ["O", 0.8874, 0.0045, 0.7206], ["Y", 0.0752, 0.6819, 0.6829], ["Y", 0.9785, 0.6922, 0.9309], ["Y", 0.1437, 0.3585, 0.8779], ["O", 0.8027, 0.4531, 0.8185], ["O", 0.4948, 0.4633, 0.651], ["O", 0.8049, 0.4768, 0.9107], ["Y", 0.8384, 0.1482, 0.8366], ["B", 0.5046, 0.3322, 0.6607], ["B", 0.0605, 0.4597, 0.7277], ["O", 0.1651, 0.8315, 0.9622], ["O", 0.9801, 0.4931, 0.6523], ["O", 0.6247, 0.1018, 0.8573]]}, "structure_after_r2scan": {"lattice_angstrom": [[9.228, 5.328, 0.0], [-9.228, 5.328, 0.0], [0.0, 0.0, 44.604]], "sites_fractional": [["Si", 0.9958, 0.4975, 0.6152], ["Si", 0.1679, 0.838, 0.6135], ["Si", 0.9999, 0.0024, 0.6158], ["Si", 0.1648, 0.3347, 0.6139], ["Si", 0.335, 0.6714, 0.6153], ["Si", 0.3363, 0.1715, 0.6117], ["Si", 0.5002, 0.4965, 0.6137], ["Si", 0.6681, 0.8363, 0.616], ["Si", 0.4981, 0.0036, 0.6154], ["Si", 0.6633, 0.3359, 0.611], ["Si", 0.8377, 0.668, 0.6152], ["Si", 0.8352, 0.1703, 0.6162], ["C", 0.1653, 0.6671, 0.6014], ["C", 0.3341, 0.0031, 0.5996], ["C", 0.1662, 0.1678, 0.6007], ["C", 0.3346, 0.5024, 0.6012], ["C", 0.5018, 0.8373, 0.6013], ["C", 0.4992, 0.3354, 0.5973], ["C", 0.6676, 0.6675, 0.6021], ["C", 0.8337, 0.0025, 0.6015], ["C", 0.6674, 0.1684, 0.6011], ["C", 0.8333, 0.5014, 0.5999], ["C", 0.0003, 0.8366, 0.6005], ["C", 0.9992, 0.3344, 0.6003], ["Si", 0.1661, 0.6662, 0.5585], ["Si", 0.3336, 0.0003, 0.5576], ["Si", 0.1659, 0.1662, 0.558], ["Si", 0.3336, 0.5006, 0.5583], ["Si", 0.5005, 0.8342, 0.5586], ["Si", 0.4997, 0.3338, 0.5564], ["Si", 0.6668, 0.6668, 0.5587], ["Si", 0.8334, 0.0005, 0.5587], ["Si", 0.667, 0.1663, 0.5583], ["Si", 0.8338, 0.5006, 0.5578], ["Si", 0.9997, 0.834, 0.5582], ["Si", 0.9995, 0.3334, 0.5582], ["C", 0.1667, 0.5, 0.5439], ["C", 0.3333, 0.8333, 0.5439], ["C", 0.1667, 1.0, 0.5439], ["C", 0.3333, 0.3333, 0.5439], ["C", 0.5, 0.6667, 0.5439], ["C", 0.5, 0.1667, 0.5439], ["C", 0.6667, 0.5, 0.5439], ["C", 0.8333, 0.8333, 0.5439], ["C", 0.6667, 1.0, 0.5439], ["C", 0.8333, 0.3333, 0.5439], ["C", 0.0, 0.6667, 0.5439], ["C", 0.0, 0.1667, 0.5439], ["Si", 0.1667, 0.5, 0.5015], ["Si", 0.3333, 0.8333, 0.5015], ["Si", 0.1667, 1.0, 0.5015], ["Si", 0.3333, 0.3333, 0.5015], ["Si", 0.5, 0.6667, 0.5015], ["Si", 0.5, 0.1667, 0.5015], ["Si", 0.6667, 0.5, 0.5015], ["Si", 0.8333, 0.8333, 0.5015], ["Si", 0.6667, 1.0, 0.5015], ["Si", 0.8333, 0.3333, 0.5015], ["Si", 0.0, 0.6667, 0.5015], ["Si", 0.0, 0.1667, 0.5015], ["C", 0.1667, 0.6667, 0.4873], ["C", 0.3333, 0.0, 0.4873], ["C", 0.1667, 0.1667, 0.4873], ["C", 0.3333, 0.5, 0.4873], ["C", 0.5, 0.8333, 0.4873], ["C", 0.5, 0.3333, 0.4873], ["C", 0.6667, 0.6667, 0.4873], ["C", 0.8333, 0.0, 0.4873], ["C", 0.6667, 0.1667, 0.4873], ["C", 0.8333, 0.5, 0.4873], ["C", 0.0, 0.8333, 0.4873], ["C", 0.0, 0.3333, 0.4873], ["Si", 0.1667, 0.6667, 0.445], ["Si", 0.3333, 0.0, 0.445], ["Si", 0.1667, 0.1667, 0.445], ["Si", 0.3333, 0.5, 0.445], ["Si", 0.5, 0.8333, 0.445], ["Si", 0.5, 0.3333, 0.445], ["Si", 0.6667, 0.6667, 0.445], ["Si", 0.8333, 0.0, 0.445], ["Si", 0.6667, 0.1667, 0.445], ["Si", 0.8333, 0.5, 0.445], ["Si", 0.0, 0.8333, 0.445], ["Si", 0.0, 0.3333, 0.445], ["C", 1.0, 0.5, 0.431], ["C", 0.1667, 0.8333, 0.431], ["C", 0.0, 0.0, 0.431], ["C", 0.1667, 0.3333, 0.431], ["C", 0.3333, 0.6667, 0.431], ["C", 0.3333, 0.1667, 0.431], ["C", 0.5, 0.5, 0.431], ["C", 0.6667, 0.8333, 0.431], ["C", 0.5, 1.0, 0.431], ["C", 0.6667, 0.3333, 0.431], ["C", 0.8333, 0.6667, 0.431], ["C", 0.8333, 0.1667, 0.431], ["Si", 1.0, 0.5, 0.3886], ["Si", 0.1667, 0.8333, 0.3886], ["Si", 0.0, 0.0, 0.3886], ["Si", 0.1667, 0.3333, 0.3886], ["Si", 0.3333, 0.6667, 0.3886], ["Si", 0.3333, 0.1667, 0.3886], ["Si", 0.5, 0.5, 0.3886], ["Si", 0.6667, 0.8333, 0.3886], ["Si", 0.5, 1.0, 0.3886], ["Si", 0.6667, 0.3333, 0.3886], ["Si", 0.8333, 0.6667, 0.3886], ["Si", 0.8333, 0.1667, 0.3886], ["C", 0.1667, 0.6667, 0.3745], ["C", 0.3333, 0.0, 0.3745], ["C", 0.1667, 0.1667, 0.3745], ["C", 0.3333, 0.5, 0.3745], ["C", 0.5, 0.8333, 0.3745], ["C", 0.5, 0.3333, 0.3745], ["C", 0.6667, 0.6667, 0.3745], ["C", 0.8333, 0.0, 0.3745], ["C", 0.6667, 0.1667, 0.3745], ["C", 0.8333, 0.5, 0.3745], ["C", 0.0, 0.8333, 0.3745], ["C", 0.0, 0.3333, 0.3745], ["H", 0.1667, 0.6667, 0.3505], ["H", 0.3333, 0.0, 0.3505], ["H", 0.1667, 0.1667, 0.3505], ["H", 0.3333, 0.5, 0.3505], ["H", 0.5, 0.8333, 0.3505], ["H", 0.5, 0.3333, 0.3505], ["H", 0.6667, 0.6667, 0.3505], ["H", 0.8333, 0.0, 0.3505], ["H", 0.6667, 0.1667, 0.3505], ["H", 0.8333, 0.5, 0.3505], ["H", 0.0, 0.8333, 0.3505], ["H", 0.0, 0.3333, 0.3505], ["Si", 0.9992, 0.4951, 0.0025], ["Si", 0.1638, 0.8303, 0.9995], ["Si", 0.997, 0.9963, 0.9987], ["Si", 0.1656, 0.3366, 0.0023], ["Si", 0.3308, 0.6665, 0.0003], ["Si", 0.3387, 0.1649, 0.9987], ["Si", 0.5007, 0.4987, 0.999], ["Si", 0.6613, 0.8266, 0.9987], ["Si", 0.5049, 0.9987, 1.0], ["Si", 0.6657, 0.3301, 1.0], ["Si", 0.8296, 0.6632, 0.9999], ["Si", 0.8329, 0.1597, 0.0007], ["C", 0.1639, 0.6647, 0.0144], ["C", 0.3335, 0.9972, 0.0131], ["C", 0.1683, 0.1667, 0.0119], ["C", 0.3346, 0.5001, 0.014], ["C", 0.499, 0.8307, 0.0142], ["C", 0.5002, 0.332, 0.0135], ["C", 0.6644, 0.6635, 0.014], ["C", 0.8305, 0.9932, 0.0137], ["C", 0.6688, 0.166, 0.0143], ["C", 0.8328, 0.4971, 0.0139], ["C", 0.9986, 0.8316, 0.0135], ["C", 0.9978, 0.3291, 0.0156], ["Si", 0.1662, 0.6668, 0.0566], ["Si", 0.3333, 0.9995, 0.0559], ["Si", 0.1672, 0.1665, 0.0558], ["Si", 0.3343, 0.5004, 0.0564], ["Si", 0.5, 0.8328, 0.0563], ["Si", 0.4999, 0.3331, 0.0561], ["Si", 0.666, 0.6663, 0.0561], ["Si", 0.8322, 0.9979, 0.0561], ["Si", 0.6671, 0.1665, 0.0564], ["Si", 0.8331, 0.4994, 0.0564], ["Si", 0.9995, 0.8331, 0.056], ["Si", 0.9991, 0.3323, 0.0573], ["C", 0.1667, 0.5, 0.0704], ["C", 0.3333, 0.8333, 0.0704], ["C", 0.1667, 1.0, 0.0704], ["C", 0.3333, 0.3333, 0.0704], ["C", 0.5, 0.6667, 0.0704], ["C", 0.5, 0.1667, 0.0704], ["C", 0.6667, 0.5, 0.0704], ["C", 0.8333, 0.8333, 0.0704], ["C", 0.6667, 1.0, 0.0704], ["C", 0.8333, 0.3333, 0.0704], ["C", 0.0, 0.6667, 0.0704], ["C", 0.0, 0.1667, 0.0704], ["Si", 0.1667, 0.5, 0.1129], ["Si", 0.3333, 0.8333, 0.1129], ["Si", 0.1667, 1.0, 0.1129], ["Si", 0.3333, 0.3333, 0.1129], ["Si", 0.5, 0.6667, 0.1129], ["Si", 0.5, 0.1667, 0.1129], ["Si", 0.6667, 0.5, 0.1129], ["Si", 0.8333, 0.8333, 0.1129], ["Si", 0.6667, 1.0, 0.1129], ["Si", 0.8333, 0.3333, 0.1129], ["Si", 0.0, 0.6667, 0.1129], ["Si", 0.0, 0.1667, 0.1129], ["C", 0.1667, 0.6667, 0.127], ["C", 0.3333, 0.0, 0.127], ["C", 0.1667, 0.1667, 0.127], ["C", 0.3333, 0.5, 0.127], ["C", 0.5, 0.8333, 0.127], ["C", 0.5, 0.3333, 0.127], ["C", 0.6667, 0.6667, 0.127], ["C", 0.8333, 0.0, 0.127], ["C", 0.6667, 0.1667, 0.127], ["C", 0.8333, 0.5, 0.127], ["C", 0.0, 0.8333, 0.127], ["C", 0.0, 0.3333, 0.127], ["Si", 0.1667, 0.6667, 0.1694], ["Si", 0.3333, 0.0, 0.1694], ["Si", 0.1667, 0.1667, 0.1694], ["Si", 0.3333, 0.5, 0.1694], ["Si", 0.5, 0.8333, 0.1694], ["Si", 0.5, 0.3333, 0.1694], ["Si", 0.6667, 0.6667, 0.1694], ["Si", 0.8333, 0.0, 0.1694], ["Si", 0.6667, 0.1667, 0.1694], ["Si", 0.8333, 0.5, 0.1694], ["Si", 0.0, 0.8333, 0.1694], ["Si", 0.0, 0.3333, 0.1694], ["C", 1.0, 0.5, 0.1833], ["C", 0.1667, 0.8333, 0.1833], ["C", 0.0, 0.0, 0.1833], ["C", 0.1667, 0.3333, 0.1833], ["C", 0.3333, 0.6667, 0.1833], ["C", 0.3333, 0.1667, 0.1833], ["C", 0.5, 0.5, 0.1833], ["C", 0.6667, 0.8333, 0.1833], ["C", 0.5, 1.0, 0.1833], ["C", 0.6667, 0.3333, 0.1833], ["C", 0.8333, 0.6667, 0.1833], ["C", 0.8333, 0.1667, 0.1833], ["Si", 1.0, 0.5, 0.2258], ["Si", 0.1667, 0.8333, 0.2258], ["Si", 0.0, 0.0, 0.2258], ["Si", 0.1667, 0.3333, 0.2258], ["Si", 0.3333, 0.6667, 0.2258], ["Si", 0.3333, 0.1667, 0.2258], ["Si", 0.5, 0.5, 0.2258], ["Si", 0.6667, 0.8333, 0.2258], ["Si", 0.5, 1.0, 0.2258], ["Si", 0.6667, 0.3333, 0.2258], ["Si", 0.8333, 0.6667, 0.2258], ["Si", 0.8333, 0.1667, 0.2258], ["C", 0.1667, 0.6667, 0.2399], ["C", 0.3333, 0.0, 0.2399], ["C", 0.1667, 0.1667, 0.2399], ["C", 0.3333, 0.5, 0.2399], ["C", 0.5, 0.8333, 0.2399], ["C", 0.5, 0.3333, 0.2399], ["C", 0.6667, 0.6667, 0.2399], ["C", 0.8333, 0.0, 0.2399], ["C", 0.6667, 0.1667, 0.2399], ["C", 0.8333, 0.5, 0.2399], ["C", 0.0, 0.8333, 0.2399], ["C", 0.0, 0.3333, 0.2399], ["H", 0.1667, 0.6667, 0.2639], ["H", 0.3333, 0.0, 0.2639], ["H", 0.1667, 0.1667, 0.2639], ["H", 0.3333, 0.5, 0.2639], ["H", 0.5, 0.8333, 0.2639], ["H", 0.5, 0.3333, 0.2639], ["H", 0.6667, 0.6667, 0.2639], ["H", 0.8333, 0.0, 0.2639], ["H", 0.6667, 0.1667, 0.2639], ["H", 0.8333, 0.5, 0.2639], ["H", 0.0, 0.8333, 0.2639], ["H", 0.0, 0.3333, 0.2639], ["O", 0.9129, 0.7285, 0.8388], ["Y", 0.5597, 0.3891, 0.9259], ["Y", 0.8128, 0.9339, 0.9269], ["O", 0.5086, 0.6673, 0.7048], ["Y", 0.4451, 0.6397, 0.9312], ["O", 0.2555, 0.0512, 0.8978], ["O", 0.4987, 0.4969, 0.9618], ["Y", 0.6872, 0.5383, 0.7986], ["O", 0.6748, 0.8395, 0.653], ["O", 0.9352, 0.9786, 0.7948], ["O", 0.3856, 0.088, 0.7338], ["O", 0.0612, 0.5156, 0.7544], ["B", 0.2739, 0.0247, 0.7534], ["Y", 0.7659, 0.3085, 0.683], ["Y", 0.4154, 0.1121, 0.8609], ["O", 0.3444, 0.7902, 0.9061], ["O", 0.5502, 0.8811, 0.7469], ["Y", 0.8823, 0.5193, 0.8642], ["O", 0.7441, 0.8998, 0.8327], ["O", 0.1603, 0.3332, 0.6505], ["O", 0.9494, 0.3114, 0.719], ["O", 0.8443, 0.1572, 0.9642], ["Y", 0.9818, 0.8772, 0.7508], ["Y", 0.7918, 0.2725, 0.9332], ["O", 0.3826, 0.2813, 0.8352], ["O", 0.1004, 0.6638, 0.8873], ["O", 0.8511, 0.2105, 0.791], ["B", 0.984, 0.7231, 0.8136], ["O", 0.6358, 0.3385, 0.6475], ["O", 0.2062, 0.8849, 0.7625], ["O", 0.0627, 0.8688, 0.7049], ["B", 0.2304, 0.8585, 0.83], ["O", 0.1617, 0.5407, 0.7076], ["O", 0.5353, 0.541, 0.8402], ["O", 0.7802, 0.6937, 0.7283], ["Y", 0.0214, 0.1831, 0.6856], ["O", 0.5578, 0.3711, 0.873], ["O", 0.6106, 0.7668, 0.8973], ["O", 0.5595, 0.1431, 0.9054], ["O", 0.6614, 0.4621, 0.7494], ["B", 0.324, 0.4872, 0.7842], ["O", 0.1184, 0.7264, 0.8182], ["O", 0.2836, 0.5963, 0.8737], ["O", 0.6635, 0.106, 0.7059], ["O", 0.0041, 0.4756, 0.9642], ["O", 0.3577, 0.6254, 0.7771], ["Y", 0.3541, 0.9652, 0.9342], ["B", 0.6431, 0.1053, 0.8873], ["O", 0.318, 0.6619, 0.9642], ["Y", 0.8378, 0.8163, 0.6823], ["O", 0.6627, 0.3279, 0.963], ["B", 0.8019, 0.8798, 0.8064], ["Y", 0.4122, 0.3071, 0.7342], ["O", 0.9143, 0.8115, 0.9059], ["O", 0.5094, 0.3053, 0.6915], ["O", 0.3657, 0.1959, 0.6486], ["Y", 0.0412, 0.9564, 0.8715], ["Y", 0.1833, 0.1824, 0.9353], ["O", 0.3576, 0.8801, 0.8401], ["Y", 0.57, 0.6927, 0.7502], ["B", 0.7643, 0.5541, 0.7287], ["O", 0.9714, 0.373, 0.8515], ["Y", 0.3292, 0.5011, 0.6797], ["O", 0.239, 0.3002, 0.7084], ["B", 0.0767, 0.4113, 0.95], ["B", 0.49, 0.4028, 0.8506], ["O", 0.9988, 0.0024, 0.962], ["Y", 0.3115, 0.0205, 0.6837], ["Y", 0.9939, 0.4374, 0.7995], ["O", 0.4276, 0.4506, 0.7748], ["O", 0.1525, 0.3535, 0.9644], ["Y", 0.1757, 0.1729, 0.8074], ["O", 0.6483, 0.813, 0.962], ["O", 0.842, 0.1811, 0.6532], ["O", 0.7125, 0.7582, 0.7898], ["O", 0.5195, 0.0054, 0.9639], ["O", 0.8558, 0.6737, 0.6517], ["O", 0.997, 0.0073, 0.6531], ["Y", 0.5319, 0.8804, 0.6855], ["O", 0.2017, 0.9752, 0.8325], ["O", 0.4879, 0.008, 0.6521], ["Y", 0.2913, 0.7475, 0.7462], ["O", 0.3503, 0.1636, 0.961], ["O", 0.1981, 0.3914, 0.7985], ["O", 0.3131, 0.8296, 0.7016], ["O", 0.0466, 0.3869, 0.9206], ["Y", 0.7644, 0.0903, 0.7453], ["Y", 0.5201, 0.7387, 0.8553], ["O", 0.7561, 0.0972, 0.8992], ["O", 0.2132, 0.1087, 0.7624], ["O", 0.1755, 0.8511, 0.6499], ["O", 0.8446, 0.522, 0.7099], ["O", 0.02, 0.1119, 0.9024], ["O", 0.8225, 0.6534, 0.9639], ["O", 0.9266, 0.6958, 0.7856], ["O", 0.0521, 0.1572, 0.846], ["O", 0.3432, 0.6769, 0.6519], ["O", 0.3381, 0.39, 0.9103], ["B", 0.2395, 0.6856, 0.8882], ["O", 0.8789, 0.9937, 0.7207], ["Y", 0.07, 0.6751, 0.6821], ["Y", 0.9744, 0.6801, 0.9315], ["Y", 0.1393, 0.3485, 0.8787], ["O", 0.8003, 0.4442, 0.8185], ["O", 0.4915, 0.459, 0.651], ["O", 0.7983, 0.4663, 0.9104], ["Y", 0.8338, 0.1389, 0.837], ["B", 0.5014, 0.3277, 0.6606], ["B", 0.0544, 0.4504, 0.7275], ["O", 0.1603, 0.8268, 0.9623], ["O", 0.9769, 0.4877, 0.6519], ["O", 0.6212, 0.0968, 0.857]]}, "definitions": "The barrier for holes is the channel's valence edge less the insulator's, and that for electrons is the insulator's conduction edge less the channel's. By our own rule, the glass's valence edge passes over one filled level for every 20 anions, which in oxides usually puts it 0.2 to 0.7 eV under the highest, and with nitrogen can put it further. Its conduction edge passes over up to as many empty levels that are spread over fewer than ten atoms.", "run_times": ["r²SCAN and HSE06 on the channel's crystal (8 atoms): 8 s on 16 vCPUs (Intel Xeon).", "melt, quench and vibrations of the glass with PET-MAD, 6 runs (100 atoms): 1,463 to 1,581 s each on 4 vCPUs (AMD EPYC).", "r²SCAN relaxation of the glass in the DFT code, 6 runs (100 atoms): 143 to 268 s each on 16 vCPUs (AMD EPYC).", "levels of the glass in the DFT code, once with HSE06 and twice with dielectric-dependent PBE0, 6 runs (100 atoms): 179 to 656 s each on 16 vCPUs (AMD EPYC, Intel Xeon).", "melt and quench of the insulator on the channel with PET-MAD, 10 runs (280 atoms): 1,084 to 1,749 s each on 16 vCPUs (AMD EPYC, Intel Xeon).", "r²SCAN relaxation of the stack in the DFT code, 10 runs (376 atoms): 214 to 684 s each on 16 vCPUs (AMD EPYC, Intel Xeon)."]}